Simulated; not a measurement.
{"formula": "IrF4", "space_group": "P2_12_12_1", "property": "refractive index and optical absorption", "method": {"name": "r²SCAN by independent particles, moved to HSE06's gap, without excitons, local fields, phonons or spin–orbit coupling", "program": "dft", "known_error": "We have no test on magnets, and in our tests on 54 other crystals with direct gaps over 1.2 eV, it missed the refractive index measured below the gap by 3% on average."}, "notes": ["Spin–orbit coupling, which is left out, may change the gap and this spectrum.", "The onsets share the error of HSE06's gap. In our one test on a magnet of a 4d or 5d metal HSE06's gap was about 2 eV wider than the measured one, and in 44 magnetic insulators of 3d metals it missed by 0.7 eV on average.", "Coordinates of k are in the reciprocal axes of the conventional cell.", "The remaining notes are on the crystal's structure and ground state.", "With spin–orbit coupling a gap in r²SCAN is usually too narrow, so it needn't be nearer the real one than the gap without.", "The magnetic orders were compared without spin–orbit coupling, which is strong on Ir, and can change which is lowest.", "r²SCAN can choose the wrong magnetic order, or give one to a crystal that really has none."], "caution": "Some of these results are doubtful; see the notes after them.", "values": {"refractive_index_at_long_wavelengths": 2.07, "electronic_permittivity": 4.27, "refractive_index_at_589_nm": 2.56, "refractive_index_at_589_nm_by_polarisation": {"along a": 2.54, "along b": 2.38, "along c": 2.75}, "birefringence_at_long_wavelengths": 0.132, "birefringence_at_589_nm": 0.379, "abbe_number": null, "onset_of_direct_absorption_at_1_per_μm_eV": 2.2, "onset_above_band_gap_eV": 0.0, "onset_of_direct_absorption_at_10_per_μm_eV": 2.3, "direct_absorption_at_589_nm_per_μm": 0, "efficiency_of_an_ideal_solar_cell_0.5_μm_thick_by_direct_absorption_percent": 17.1}, "structure": {"cell": {"a": 4.98, "b": 5.502, "c": 9.152}, "sites": [["Ir", "4a", 0.1624, 0.1284, 0.1216], ["F", "4a", 0.0319, 0.8622, 0.7376], ["F", "4a", 0.0278, 0.8362, 0.2305], ["F", "4a", 0.1804, 0.0844, 0.49], ["F", "4a", 0.1784, 0.6104, 0.4982]], "relaxed_in": "r²SCAN", "starting_structure": "a calculated one from the Open Quantum Materials Database"}, "ground_state": {"method": "r²SCAN", "program": "dft", "energy_above_hull_meV_per_atom": 19, "magnetic_order": "ferromagnetic"}, "notes_on_the_results": {"notes": ["Every transition is moved up by 1.57 eV, which makes the least direct gap 2.20 eV, as in HSE06. That is also its band gap.", "The transition across r²SCAN's least direct gap, at a point near k = (0.33, 0, 0), is weak: its Kane energy 2|p|²/m is 0.05 eV, as a mean over polarisations (0.04 along a, 0.02 along b and 0.08 along c). That is summed over the 2 transitions within about 0.03 eV of the lowest. No transition at that point up to 3.0 eV higher has a mean Kane energy of 1 eV.", "The polarisations' onsets lie close together: their spread, from where one reaches 1 per μm to where all do, is 0.01 eV.", "Up to 9 eV, the mean ε₂, smoothed by 0.1 eV, has peaks of 6.6 at 2.6 eV, 2.2 at 4.4 eV, 2.4 at 5.0 eV and 2.5 at 5.7 eV.", "The mean index rises by 0.1545 from 656 to 486 nm, for an Abbe number of 10.2, which doesn't count, since the crystal absorbs at or near those wavelengths.", "Sunlight (AM1.5G) offers 10.6 mA/cm² above the band gap of 2.20 eV, of which a film 500 nm thick on a mirror, with no reflection at its front, absorbs 9.8. With only the radiative loss of a perfect absorber with that gap, a film's efficiency would be 17.1%. That is as uncertain as the absorption near the edge.", "The shift exceeds the gap that it corrects, so the strength of the absorption near the edge is uncertain. Where that absorption is strong, the index is uncertain too, even at long wavelengths. In a magnet one shift for all transitions is crude, and those within an ion's own shell, which colour many such crystals, are missing. If p, d or f levels of Ir form a band edge, spin–orbit coupling mixes them, which can brighten a weak or forbidden transition, though not one that parity forbids.", "The remaining notes are on the crystal's structure and ground state.", "Another structure of this formula, one from the Materials Project in space group Fdd2, lies 19 meV per atom below the crystal.", "Without a U, the gap in r²SCAN of a compound with moments on an open d shell can be several times too narrow."]}, "run_times": {"this_property": ["HSE06 single point with band energies (20 atoms, 32 k-points, bands at 4 k-points, spin-polarised): 83 s on 16 vCPUs (AMD EPYC).", "r²SCAN single point with independent-particle optics (20 atoms, 160 k-points, 169 bands, k·p interpolation between the k-points, spin-polarised): 75 s on 16 vCPUs (AMD EPYC).", "r²SCAN single point with independent-particle optics (20 atoms, 160 k-points, 1 k-point for the optics, 46 empty bands, spin-polarised): 74 s on 16 vCPUs (AMD EPYC).", "Together these used 62 vCPU-minutes."]}}